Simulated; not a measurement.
{"material": "amorphous SiO₂/largely crystalline HfO₂ with an oxide layer of 50% Ga and 50% Tc", "family": "dipole layers between amorphous silica and largely crystalline hafnia", "design": {"dopant": "Ga", "codopant": "Tc", "share": 50}, "added_cations_1e14_per_cm2": {"Ga": 3.63, "Tc": 3.63}, "method": "Learned potentials made this structure. NEP89 quenched the two films, and PET-MAD relaxed them, and then, with every mass set to 25 u, melted the middle of the stack at 5000 K, held it at 3200 K for 4.5 ps, cooled it to 1400 K in 9 ps and then to 100 K, and relaxed it. r²SCAN at 500 eV (PAW, Γ point, dipole correction) then relaxed it for up to 12 steps, towards 0.12 eV/Å. Atoms tagged 0 stayed where the potentials put them, and those tagged 2 moved as one body. The undoped stacks' and crystalline oxides' values were calculated beforehand in the DFT code, with the same PAW files. A threshold shift is the vacuum step of a blank, which is the same stack with a layer of HfO₂, less this stack's. In trials with Tc alone, no chain of bonds joined the silica to the hafnia in 8 of 11 cells. The shift of such a cell is that of two separate faces with the oxide between them, and not of a bonded gate stack.", "check_against_measurements": "This method missed its check: for six elements, differences between mean shifts were 0.32 V off, where 0.25 was allowed and predicting no change gives 0.44. That supports a large change's direction, and not its size. The other quantities are unchecked. No measured shift was compared for Ga. No measured shift was compared for Tc.", "limits": "There is no silicon channel, gate metal or fixed charge, and the layer was put at the interface by hand. The potentials have no explicit long-range electrostatics. PET-MAD's energies favour large dipoles more than r²SCAN's do, so it probably exaggerates differences between layers. The slab's free faces can set its gap. The melt's height is fixed by an assumed volume for each oxide, which the added thickness mostly repeats.", "note": "This is one small glass. Its step scatters from glass to glass by 0.6 to 1.2 V, depending on the layer, so only the mean of many is a prediction. A state's shares are as the DFT code divides it among the atoms, and another division would give other shares.", "zero_of_the_shifts": "The blank only adds HfO₂ to HfO₂, which should shift nothing, yet its vacuum step lies 0.26 ± 0.05 V from that of the stack with no layer, for an unknown cause. So the zero of these shifts is unsure by about that much, and those from the blank were mostly more negative than the measured ones. This layer's mean shift is negative from the blank and positive from the stack with no layer, so the calculation doesn't show which way it moves a threshold.", "threshold_shift_of_all_cells_V": {"mean": -0.066, "standard_error": 0.079, "cells": 108, "mean_from_the_stack_with_no_layer": 0.228}, "r2SCAN": {"vacuum_step_hafnia_less_silica_eV": -2.276, "slab_gap_eV": 0.708, "highest_filled_state_shares": {"O": 0.94, "Si": 0.01, "Hf": 0.0, "Ga": 0.03, "Tc": 0.01}, "lowest_empty_state_shares": {"O": 0.48, "Si": 0.0, "Hf": 0.02, "Ga": 0.0, "Tc": 0.49}, "threshold_shift_V": 0.631, "largest_force_left_eV_per_angstrom": 1.126, "dopants": {"Ga": {"effective_coordination_number": 3.61, "oxygen_bond_angstrom": 1.851, "share_of_its_oxygens_on_Si": 0.38, "share_of_its_oxygens_on_Hf": 0.23}, "Tc": {"effective_coordination_number": 3.97, "oxygen_bond_angstrom": 1.735, "share_of_its_oxygens_on_Si": 0.0, "share_of_its_oxygens_on_Hf": 0.47}}, "Si_O_Si_bridges": 46, "oxygens_on_one_Si": 4, "O_O_bonds": 0}, "structure_from_the_learned_potentials": {"cell_angstrom": [10.5, 10.5, 31.0], "elements": "O O O O O O Si Si Si O O O Si O Si Si Si Si O O O O O Si O O O Si O O Si O O O Si O O O Si O O Si O O O O O Si Si O Si O O O O O Si O O Si O Si O Si Si Si O O Si O O O O Hf Hf O Hf Hf O O Hf O O O Hf O O O O O O O Hf O Hf O O O O O Hf Hf O O O Hf Hf Hf O Hf O Hf O O O Hf O Hf O O O O O Hf O O O O O Hf O O Hf O Hf O O O Hf O O Hf Hf O O O O O O O Ga O O O O Ga O O Tc Ga O O Tc O O O Tc O Tc Ga O O", "tags": "1100110000001101000110000111010110110110110000010000101110000101010101111222211212222121212221212122212221121111211212122121111222121111111122121111111111111111111111111111", "positions_angstrom": [[0.448, 6.034, 20.279], [3.47, 5.471, 10.701], [2.245, 6.961, 6.266], [9.739, 0.756, 5.479], [0.83, 1.473, 11.628], [6.664, 2.065, 12.177], [4.377, 3.445, 7.047], [8.325, 4.834, 6.827], [2.793, 5.748, 7.194], [3.972, 4.904, 6.415], [1.731, 2.239, 9.117], [9.006, 8.667, 5.807], [3.899, 9.485, 11.475], [4.711, 9.686, 12.795], [6.05, 4.673, 9.055], [7.274, 0.532, 12.056], [5.438, 9.182, 6.883], [8.047, 7.608, 6.604], [8.058, 1.578, 7.25], [2.861, 3.085, 11.392], [0.14, 5.363, 12.887], [2.16, 9.079, 8.016], [0.265, 2.458, 7.056], [9.608, 6.411, 8.838], [4.755, 3.789, 8.607], [6.874, 3.811, 10.121], [0.474, 9.271, 10.204], [10.128, 0.851, 12.535], [3.973, 8.956, 6.208], [8.296, 4.266, 12.136], [6.451, 1.424, 7.128], [7.175, 10.268, 13.473], [2.844, 5.142, 13.048], [10.213, 9.863, 7.686], [9.758, 4.852, 11.573], [0.261, 3.814, 10.791], [1.187, 9.284, 5.609], [5.69, 6.155, 9.598], [3.692, 4.4, 11.858], [9.506, 5.06, 7.94], [9.451, 6.002, 10.42], [1.553, 6.207, 13.157], [5.422, 9.258, 8.526], [1.712, 4.614, 7.666], [3.032, 2.526, 6.933], [6.487, 8.022, 6.477], [5.645, 2.652, 6.415], [4.162, 6.657, 9.884], [9.346, 2.083, 6.39], [3.34, 6.514, 8.507], [2.411, 8.58, 6.48], [6.914, 4.845, 7.674], [6.713, 10.261, 10.721], [8.411, 7.38, 8.213], [2.382, 9.735, 11.858], [8.809, 0.83, 11.625], [1.43, 2.652, 10.714], [0.404, 7.352, 8.61], [8.251, 6.157, 5.89], [1.647, 2.975, 7.688], [6.047, 0.08, 6.324], [0.992, 8.996, 11.738], [5.942, 1.275, 8.66], [6.802, 3.604, 11.728], [10.173, 9.781, 6.065], [5.6, 10.494, 9.577], [8.738, 3.546, 5.906], [4.206, 0.134, 10.353], [0.667, 8.96, 8.63], [5.304, 4.227, 12.18], [0.017, 9.772, 12.782], [5.064, 2.55, 16.627], [0.607, 5.24, 16.437], [2.096, 4.392, 23.989], [9.094, 4.386, 23.995], [0.345, 0.251, 23.697], [0.35, 6.976, 25.09], [7.534, 8.317, 21.336], [4.259, 6.467, 20.515], [7.348, 5.501, 23.71], [10.379, 0.612, 20.569], [7.348, 0.252, 23.704], [5.599, 5.832, 25.521], [0.329, 2.972, 23.506], [3.846, 1.723, 25.09], [9.293, 9.583, 21.827], [2.095, 0.583, 25.507], [7.286, 9.521, 19.85], [5.593, 3.02, 25.474], [2.258, 7.789, 19.603], [2.105, 8.276, 25.453], [3.864, 8.225, 23.501], [0.341, 1.724, 25.089], [6.938, 6.011, 16.133], [3.854, 6.978, 25.089], [5.586, 1.572, 21.396], [9.1, 8.273, 25.467], [4.669, 4.973, 15.479], [2.1, 5.836, 25.513], [2.088, 3.022, 25.456], [5.6, 9.637, 23.985], [0.489, 7.838, 21.448], [9.096, 0.578, 25.515], [3.849, 0.252, 23.695], [5.604, 8.274, 25.465], [8.523, 2.219, 18.351], [5.67, 0.214, 19.913], [5.599, 4.387, 23.997], [2.41, 10.043, 17.653], [3.373, 2.385, 21.344], [2.229, 4.056, 21.862], [5.69, 5.131, 19.972], [5.591, 0.577, 25.512], [7.943, 1.316, 16.436], [3.949, 1.493, 19.333], [7.344, 1.724, 25.097], [2.074, 6.834, 14.582], [9.095, 9.637, 23.988], [8.669, 1.674, 20.626], [9.103, 5.83, 25.518], [3.854, 2.973, 23.508], [10.443, 9.032, 19.652], [3.852, 5.5, 23.705], [2.399, 5.419, 20.455], [5.526, 9.178, 21.771], [3.928, 3.869, 20.068], [5.809, 4.285, 21.845], [9.087, 3.021, 25.472], [7.342, 2.97, 23.512], [2.098, 9.641, 23.981], [7.107, 6.551, 20.283], [0.346, 5.498, 23.704], [3.779, 3.085, 18.078], [2.187, 6.835, 21.962], [8.988, 5.404, 20.284], [7.421, 3.911, 19.763], [0.994, 7.836, 17.342], [8.884, 4.24, 21.866], [3.657, 8.223, 21.388], [1.621, 1.518, 21.001], [0.344, 8.223, 23.504], [7.352, 6.977, 25.096], [7.288, 2.843, 21.504], [7.354, 8.222, 23.506], [9.917, 3.968, 18.832], [9.171, 9.248, 17.033], [6.651, 1.259, 18.546], [4.089, 8.028, 10.707], [3.696, 7.521, 17.026], [9.799, 2.916, 16.595], [6.127, 1.032, 16.631], [5.293, 7.582, 14.5], [9.856, 1.728, 13.876], [2.035, 4.489, 18.616], [4.327, 9.158, 19.405], [3.874, 6.65, 14.933], [5.421, 10.068, 15.957], [7.43, 3.771, 17.33], [10.004, 8.253, 18.069], [5.702, 9.373, 14.271], [9.13, 7.036, 21.575], [2.02, 9.388, 21.791], [6.303, 4.466, 16.162], [5.146, 4.7, 18.047], [7.184, 3.555, 14.852], [10.137, 1.066, 18.699], [0.651, 3.902, 17.404], [1.968, 2.768, 16.956], [3.047, 8.599, 18.181], [8.702, 2.289, 15.1], [1.279, 7.43, 12.099], [9.085, 6.827, 18.361]]}, "structure_after_r2SCAN": {"cell_angstrom": [10.5, 10.5, 31.0], "elements": "O O O O O O Si Si Si O O O Si O Si Si Si Si O O O O O Si O O O Si O O Si O O O Si O O O Si O O Si O O O O O Si Si O Si O O O O O Si O O Si O Si O Si Si Si O O Si O O O O Hf Hf O Hf Hf O O Hf O O O Hf O O O O O O O Hf O Hf O O O O O Hf Hf O O O Hf Hf Hf O Hf O Hf O O O Hf O Hf O O O O O Hf O O O O O Hf O O Hf O Hf O O O Hf O O Hf Hf O O O O O O O Ga O O O O Ga O O Tc Ga O O Tc O O O Tc O Tc Ga O O", "tags": "1100110000001101000110000111010110110110110000010000101110000101010101111222211212222121212221212122212221121111211212122121111222121111111122121111111111111111111111111111", "positions_angstrom": [[0.333, 5.694, 19.811], [3.46, 5.382, 10.654], [2.245, 6.961, 6.266], [9.739, 0.756, 5.479], [0.823, 1.363, 11.551], [6.729, 2.01, 11.994], [4.377, 3.445, 7.047], [8.325, 4.834, 6.827], [2.793, 5.748, 7.194], [3.972, 4.904, 6.415], [1.731, 2.239, 9.117], [9.006, 8.667, 5.807], [3.901, 9.436, 11.442], [4.84, 9.721, 12.692], [6.05, 4.673, 9.055], [7.27, 0.486, 11.898], [5.438, 9.182, 6.883], [8.047, 7.608, 6.604], [8.058, 1.578, 7.25], [2.825, 3.007, 11.421], [0.139, 5.306, 12.856], [2.16, 9.079, 8.016], [0.265, 2.458, 7.056], [9.608, 6.411, 8.838], [4.755, 3.789, 8.607], [6.916, 3.82, 10.086], [0.562, 9.289, 10.2], [10.115, 0.688, 12.383], [3.973, 8.956, 6.208], [8.293, 4.239, 12.13], [6.451, 1.424, 7.128], [7.153, 10.424, 13.458], [2.883, 5.117, 12.996], [10.213, 9.863, 7.686], [9.75, 4.812, 11.547], [0.232, 3.739, 10.795], [1.187, 9.284, 5.609], [5.688, 6.138, 9.634], [3.696, 4.315, 11.806], [9.506, 5.06, 7.94], [9.459, 5.977, 10.417], [1.538, 6.145, 13.093], [5.422, 9.258, 8.526], [1.712, 4.614, 7.666], [3.032, 2.526, 6.933], [6.487, 8.022, 6.477], [5.645, 2.652, 6.415], [4.149, 6.606, 9.882], [9.346, 2.083, 6.39], [3.34, 6.514, 8.507], [2.411, 8.58, 6.48], [6.914, 4.845, 7.674], [6.636, 10.158, 10.675], [8.411, 7.38, 8.213], [2.425, 9.63, 11.99], [8.812, 0.599, 11.438], [1.408, 2.597, 10.697], [0.404, 7.352, 8.61], [8.251, 6.157, 5.89], [1.647, 2.975, 7.688], [6.047, 0.08, 6.324], [1.039, 8.906, 11.711], [5.942, 1.275, 8.66], [6.821, 3.592, 11.678], [10.173, 9.781, 6.065], [5.534, 10.494, 9.535], [8.738, 3.546, 5.906], [4.135, 0.106, 10.324], [0.667, 8.96, 8.63], [5.303, 4.138, 12.129], [0.006, 9.633, 12.726], [4.918, 2.065, 16.281], [0.607, 4.774, 15.953], [2.006, 3.985, 23.556], [9.003, 3.979, 23.562], [0.254, -0.157, 23.264], [0.259, 6.568, 24.657], [7.419, 7.897, 20.926], [4.073, 6.121, 19.945], [7.257, 5.094, 23.277], [10.303, 0.234, 20.134], [7.257, -0.155, 23.271], [5.508, 5.425, 25.088], [0.238, 2.565, 23.073], [3.755, 1.315, 24.657], [9.228, 9.16, 21.385], [2.004, 0.175, 25.074], [7.196, 9.128, 19.466], [5.502, 2.613, 25.041], [2.157, 7.381, 18.608], [2.014, 7.868, 25.02], [3.773, 7.817, 23.068], [0.25, 1.317, 24.656], [6.912, 5.57, 15.63], [3.764, 6.57, 24.656], [5.492, 1.197, 21.057], [9.01, 7.866, 25.034], [4.543, 4.591, 15.154], [2.01, 5.428, 25.08], [1.997, 2.615, 25.023], [5.509, 9.23, 23.552], [0.325, 7.46, 21.008], [9.006, 0.17, 25.082], [3.758, -0.155, 23.262], [5.514, 7.867, 25.032], [8.448, 1.903, 17.997], [5.593, -0.168, 19.599], [5.508, 3.979, 23.564], [2.558, 9.387, 16.67], [3.292, 2.004, 20.931], [2.135, 3.67, 21.435], [5.559, 4.752, 19.556], [5.5, 0.17, 25.079], [7.82, 0.939, 16.164], [3.865, 1.11, 18.959], [7.253, 1.316, 24.664], [2.086, 6.769, 14.498], [9.005, 9.229, 23.554], [8.598, 1.304, 20.243], [9.012, 5.423, 25.086], [3.763, 2.566, 23.075], [10.338, 8.628, 19.157], [3.761, 5.092, 23.272], [2.252, 4.992, 20.001], [5.429, 8.798, 21.365], [3.819, 3.5, 19.642], [5.685, 3.902, 21.416], [8.996, 2.613, 25.039], [7.251, 2.563, 23.078], [2.007, 9.234, 23.548], [6.932, 6.168, 19.937], [0.255, 5.091, 23.271], [3.653, 2.685, 17.678], [2.072, 6.483, 21.419], [8.889, 5.015, 19.843], [7.315, 3.56, 19.35], [0.258, 7.548, 16.558], [8.791, 3.849, 21.433], [3.571, 7.814, 20.986], [1.544, 1.133, 20.581], [0.253, 7.816, 23.071], [7.261, 6.57, 24.663], [7.198, 2.475, 21.08], [7.263, 7.814, 23.073], [9.825, 3.604, 18.413], [8.527, 8.967, 16.869], [6.58, 0.959, 18.309], [4.065, 7.975, 10.713], [4.03, 7.032, 16.574], [9.763, 2.495, 16.23], [6.03, 0.641, 16.483], [5.287, 7.281, 14.076], [9.701, 1.526, 13.7], [1.884, 4.017, 18.215], [4.28, 8.806, 18.982], [3.899, 6.304, 14.6], [5.439, 9.555, 15.892], [7.338, 3.352, 16.932], [9.58, 7.952, 17.646], [5.672, 9.082, 14.142], [9.012, 6.618, 21.157], [1.948, 8.976, 21.266], [6.192, 4.077, 15.785], [5.05, 4.281, 17.622], [6.874, 3.075, 14.454], [10.069, 0.706, 18.284], [0.556, 3.424, 16.911], [1.922, 2.355, 16.483], [3.267, 8.188, 17.566], [8.126, 1.551, 14.52], [1.301, 7.327, 11.987], [8.765, 6.497, 18.072]]}, "run_times": ["melt and quench of 2 cells with the learned potential PET-MAD, 64 runs (172 atoms): 3,094 to 6,171 s each on 4 vCPUs (AMD EPYC, Intel Xeon).", "r²SCAN relaxation, 128 runs (172 atoms): 133 to 1,219 s each on 16 vCPUs (AMD EPYC, Intel Xeon).", "HSE06 single point, 4 runs (172 atoms): 680 to 1,584 s each on 16 vCPUs (AMD EPYC, Intel Xeon)."]}